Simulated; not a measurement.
{"formula": "Mg3NiGa3Ge2", "space_group": "P-62m", "property": "plasma frequency and Fermi velocity", "method": {"name": "r²SCAN", "program": "The DFT code and BoltzTraP2 26.3.1", "known_error": "In our tests on 28 metals, its plasma frequencies missed the measured ones by 13% in the median and were mostly too high, most of all in the magnets Fe and FeSn, at 1.7 and 2.6 times the measured."}, "notes": ["BoltzTraP2 interpolated the bands from 312 irreducible k-points. The sums over the Fermi surface are at 300 K, without spin–orbit coupling. The plasma frequency is Drude's, unscreened. All electrons are taken to have one mean free path λ, which isn't calculated. Correlations that make electrons heavier are left out."], "structure": {"cell": {"a": 6.72, "c": 3.879}, "sites": [["Mg", "3f", 0.3915, 0, 0], ["Ni", "1a", 0, 0, 0], ["Ga", "3g", 0.7626, 0, 0.5], ["Ge", "2d", "1/3", "2/3", 0.5]], "relaxed_in": "r²SCAN", "starting_structure": "a calculated one from the Alexandria database"}, "values": {"plasma_frequency_eV": 4.56, "rms_fermi_velocity_1e5_m_per_s": 9.43, "resistivity_times_mean_free_path_1e-16_ohm_m2": 23.2, "lowest_plasma_frequency_eV": 3.77, "highest_plasma_frequency_eV": 5.82, "resistivity_times_mean_free_path_along_best_axis_1e-16_ohm_m2": 15.0, "resistivity_times_mean_free_path_along_worst_axis_1e-16_ohm_m2": 32.0}, "ground_state": {"method": "r²SCAN", "program": "dft", "energy_above_hull_meV_per_atom": 73, "magnetic_order": "none"}, "notes_on_the_results": {"notes": ["The plasma frequency is 3.77 eV in the ab plane and 5.82 along c, with a root mean square of 4.56. On their own k-mesh, these sums have 0.15 states per eV and atom at the Fermi level.", "The resistivity times λ is 32.0 × 10⁻¹⁶ Ω m² in the ab plane and 15.0 along c, with a harmonic mean of 23.2."]}, "run_times": {"this_property": ["r²SCAN single point with band energies, 2 runs (9 atoms, 360 k-points): 12 s (bands at 56 k-points) and 17 s (bands at 126 k-points) on 4 vCPUs (AMD EPYC).", "r²SCAN single point with band energies, 3 runs (9 atoms, 360 k-points): from 15 s (bands at 312 k-points) to 21 s (bands at 320 k-points) on 16 vCPUs (AMD EPYC), summing to 56 s.", "BoltzTraP2, band interpolation and Boltzmann transport, 3 runs (9 atoms, 5 bands): from 10 s (56 irreducible k-points) to 13 s (312 irreducible k-points) on 4 vCPUs (AMD EPYC), summing to 34 s.", "Together these used 19 vCPU-minutes."]}}